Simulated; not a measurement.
{"formula": "AsSeI", "space_group": "P2_1/c", "property": "the band gap in LAK, TASK, mTASK or HLE17, semilocal stand-ins for a hybrid", "method": {"name": "a meta-GGA made for gaps, starting from the crystal as relaxed in r²SCAN+rVV10", "program": "VASP 6.6.1", "settings": {"functional": "mTASK"}, "run_in": "mTASK", "in_general": "Each meta-GGA is self-consistent on the ground state's structure and magnetic order, without spin–orbit coupling. Against measured gaps, our mean signed errors for s–p semiconductors and for insulators over 4.5 eV were: TASK +0.1 and −0.5 eV, mTASK +0.4 and +0.5, LAK −0.2 and −2.4, HLE17 −0.3 and −1.7, and r²SCAN −0.6 and −2.5. All were low for oxides with empty d shells, and TASK averaged −0.7 in oxides and fluorides. VASP gives the levels, and our own scripts find the band edges. Any check in GPAW calls Libxc through a wrapper of our own for LAK and HLE17, and makes some of its PAW files afresh."}, "values": {"band_gap_in_mTASK_in_eV": 2.16, "excess_of_the_least_direct_gap_over_the_band_gap_in_mTASK_in_eV": 0.05}, "structure": {"cell": {"a": 8.903, "b": 4.097, "c": 13.001, "beta": 130.51}, "sites": [["As", "4e", 0.2207, 0.1269, 0.3616], ["Se", "4e", 0.0882, 0.5458, 0.1853], ["I", "4e", 0.3587, -0.0036, 0.0808]], "relaxed_in": "r²SCAN+rVV10", "starting_structure": "a measured one from the Crystallography Open Database"}, "notes_on_the_results": {"notes": ["Band gap in mTASK, by VASP, on the structure that r²SCAN+rVV10 gave: 2.16 eV, indirect, from Γ to the zone-boundary point k = (0.5, 0, 0). The least direct gap is 2.21 eV, at the zone-boundary point k = (0.5, 0, 0). Here k is in the reciprocal axes of the conventional cell.", "Band gap in r²SCAN+rVV10 itself, by our DFT code in the ground state: 1.58 eV, indirect, from Γ to the zone-boundary point k = (0.5, 0, 0)."]}, "run_times": {"this_calculation": ["VASP, mTASK ground state and band-edge search (12 atoms, 30 k-points): 3.2 min on 16 vCPUs (Intel Xeon)."]}}